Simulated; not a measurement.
{"formula": "BN", "space_group": "F-43m", "property": "a dopant's or impurity's charge states, levels and formation energy", "of": {"defect": "Zr on B's site"}, "series": ["Guests on B's site in BN (F-43m)", "Zr on B's site in different crystals"], "results": {"r²SCAN": {"method": {"name": "r²SCAN supercell at one k-point, searched from several starting structures in PBEsol, corrected for its size, and set against HSE06's band edges, with the energies of the states that are stable or nearly so from a larger supercell of 280 atoms", "program": "VASP 6.6.1 for the supercells and the alignment of the band edges, and our DFT code for the host's permittivities, gap in HSE06 and competing phases, with our own scripts for the search, the relaxations and the size correction", "known_error": "As it's run here, against 33 measured levels of 4d and 5d metals on a site (21 in Si or Ge), this method was 0.18 eV off on average, or 14% of the gap (35% at worst), and mostly too high, where guessing mid-gap is 26% off. Any that it didn't find in the gap (5) count as at its edge. That passed our mark. As it's run here, 16 levels of single donors were 0.12 eV from measured ones on average, or 39% of their mean depth. It gave no value for 4 more, which may be the harder ones. The tests of the method as it's run here weren't blind: the calculation, and our rules for which values count, were refined after results on those cases had been seen, though nothing was fitted to them. With earlier builds and no larger supercell, a blind test missed our pass mark on 20 donors, whose depths were 0.15 eV from measured ones on average (75% of the mean depth). Formation energies were checked only for 8 interstitial 3d metals in Si, and were 0.43 eV (16%) from measured ones on average, and mostly too low.", "formation_energies": "They are VASP's, all lowered by 0.14 eV, which is our DFT code's difference from it on single points at a charge of +1, each with its own elements. That is because VASP's PAW files here are lighter."}, "values": {"host_band_gap_in_HSE06_eV": 5.79, "stable_charges": [1, 0], "transition_levels": [{"charges": "+1/0", "above_valence_band_eV": 4.87, "below_conduction_band_eV": 0.92}], "formation_energy_with_fermi_level_at_valence_band_top_eV": {"+1": 6.99, "0": 11.86, "-1": 18.06}, "formation_energy_with_fermi_level_in_mid_gap_eV": 9.88, "growth_for_these_energies": {"favours_the_defect": "most", "chemical_potentials_from_elements_at_0_K_eV": {"Zr": -1.92, "B": -0.64}, "in_equilibrium_with": ["solid ZrN from our own calculations"]}, "unpaired_electrons": {"+1": 0, "0": 1}, "capture_of_a_carrier": {"charge_before": 0, "captures": "hole", "zero_phonon_line_eV": 4.87, "relaxation_energy_eV": 0.55, "mean_phonon_energy_meV": 108, "huang_rhys_factor": 5.1, "classical_barrier_to_nonradiative_capture_eV": 8.46, "emission_peak_if_radiative_eV": 4.32, "emission_width_at_300_K_eV": 0.58}}, "bader_charges": {"method": "Bader's partition of r²SCAN's density in our DFT code, on VASP's structures and spins, in units of e. They are usually much smaller than formal charges.", "by_the_cell's_charge": {"+1": {"guest": 2.26, "atom_that_it_replaces": 2.26, "nearest_neighbours": [{"element": "N", "count": 4, "mean_charge": -2.11, "in_the_perfect_crystal": -2.26}]}, "0": {"guest": 1.88, "atom_that_it_replaces": 2.26, "nearest_neighbours": [{"element": "N", "count": 4, "mean_charge": -2.19, "in_the_perfect_crystal": -2.26}]}}}, "second_code": {"method": "Our DFT code repeated the stable states in r²SCAN as single points on VASP's structures and spins, with its own PAW files and its own energies of the elements. It then searched each for a lower electronic state, with the spin free and the atoms held. The structures, the band edges, any change in a larger supercell and any hydrogen-like estimate are taken from the first calculation, so those aren't checked.", "levels_above_valence_band": {"(+1/0)": {"VASP_eV": 4.87, "dft_eV": 4.87, "difference_as_percent_of_the_gap": 0.0}}, "formation_energy_from_the_elements_in_mid_gap": {"VASP_eV": 8.75, "dft_eV": 8.6, "difference_as_percent": -1.7}, "search_by_charge": {"+1": "It found no state more than 0.05 eV lower.", "0": "It found no state more than 0.05 eV lower."}}, "g0w0": {"method": "Our DFT code ran G₀W₀ from r²SCAN, without spin–orbit coupling, on the host's own cell, with a k-mesh of 6×6×6, and on the defect's closed shells, with the supercell's 128 sites and one k-point. A closed shell's quasiparticle gives the level with the atoms held, and our own code corrects that for the cell's size, taking its charge as a point. VASP's energy of the relaxation that follows is added where an electron leaves, and subtracted where one arrives. A level that takes several electrons at once is the mean of its steps. These levels weren't converged in the cell's size or checked against measurements, and a d or f level can depend strongly on the functional from which G₀W₀ starts.", "host's_gap_eV": 6.64, "levels": {"(+1/0)": {"r²SCAN's_level_as_percent_of_HSE06's_gap": 84, "G₀W₀'s_level_above_its_valence_band_eV": 5.14, "as_percent_of_its_gap": 77, "steps": [{"from_charge": 1, "to_charge": 0, "G₀W₀'s_level_with_the_atoms_held_eV": 5.73, "r²SCAN's_relaxation_energy_eV": 0.47, "change_in_a_larger_supercell_eV": -0.12}]}}}}, "HSE06": {"method": {"name": "HSE06 supercell at one k-point, with the atoms relaxed from where r²SCAN left them after a search in PBEsol, and corrected for its size, with r²SCAN's changes of energy in a larger supercell of 280 atoms", "program": "Our DFT code, after the semilocal runs in VASP 6.6.1, with our own scripts for the search, the relaxations and the size correction", "known_error": "As it's run here, against 33 measured levels of 4d and 5d metals on a site (21 in Si or Ge), this method was 0.12 eV off on average, or 10% of the gap (32% at worst), and mostly too high, where guessing mid-gap is 26% off. Any that it didn't find in the gap (6) count as at its edge. That passed our mark. As it's run here, 19 levels of single donors were 0.10 eV from measured ones on average, or 32% of their mean depth. It gave no value for 1 more, which may be the harder ones. The tests of the method as it's run here weren't blind: the calculation, and our rules for which values count, were refined after results on those cases had been seen, though nothing was fitted to them. With an earlier build of VASP, no larger supercell and the atoms held, a blind test missed our pass mark on 20 donors, whose depths were 0.13 eV from measured ones on average (59% of the mean depth)."}, "values": {"host_band_gap_eV": 5.79, "stable_charges": [1, 0], "transition_levels": [{"charges": "+1/0", "above_valence_band_eV": 4.69, "below_conduction_band_eV": 1.1}], "capture_of_a_carrier": {"charge_before": 0, "captures": "hole", "zero_phonon_line_eV": 4.69, "relaxation_energy_eV": 0.55, "mean_phonon_energy_meV": 111, "huang_rhys_factor": 5.0, "classical_barrier_to_nonradiative_capture_eV": 7.78, "emission_peak_if_radiative_eV": 4.14, "emission_width_at_300_K_eV": 0.59}}}, "DD-RSH-CAM": {"method": {"name": "DD-RSH-CAM supercell at one k-point, with the atoms relaxed from where r²SCAN left them after a search in PBEsol, and corrected for its size, with r²SCAN's changes of energy in a larger supercell of 280 atoms", "program": "Our DFT code, after the semilocal runs in VASP 6.6.1, with our own scripts for the search, the relaxations and the size correction", "known_error": "As it's run here, against 31 measured levels of 4d and 5d metals on a site (21 in Si or Ge), this method was 0.17 eV off on average, or 13% of the gap (32% at worst), and mostly too high, where guessing mid-gap is 25% off. Any that it didn't find in the gap (6) count as at its edge. That passed our mark. It gave no value for 2 more. As it's run here, 20 levels of single donors were 0.15 eV from measured ones on average, or 50% of their mean depth, and mostly too deep. The tests of the method as it's run here weren't blind: the calculation, and our rules for which values count, were refined after results on those cases had been seen, though nothing was fitted to them. With an earlier build of VASP, no larger supercell and the atoms held, a blind test missed our pass mark on 17 donors, whose depths were 0.19 eV from measured ones on average (79% of the mean depth)."}, "values": {"host_band_gap_eV": 6.54, "stable_charges": [1, 0], "transition_levels": [{"charges": "+1/0", "above_valence_band_eV": 5.16, "below_conduction_band_eV": 1.38}], "capture_of_a_carrier": {"charge_before": 0, "captures": "hole", "zero_phonon_line_eV": 5.16, "relaxation_energy_eV": 0.56, "mean_phonon_energy_meV": 112, "huang_rhys_factor": 5.0, "classical_barrier_to_nonradiative_capture_eV": 9.53, "emission_peak_if_radiative_eV": 4.6, "emission_width_at_300_K_eV": 0.6}}}}, "agreement": "The functionals r²SCAN, HSE06 and DD-RSH-CAM agree that this defect can turn positive (a donor level), and that it is stable at a charge of +1 and 0. A level counts here however deep it is, and needn't dope the crystal. The one level that can be compared is (+1/0): r²SCAN, HSE06 and DD-RSH-CAM put it 84%, 81% and 79% of the way up their gaps, and differ by 5% of the gap. These results aren't independent: the hybrids start from r²SCAN's structures and spins, or from each other's, and try no other charge, and r²SCAN takes HSE06's band edges.", "formation_energy_from_the_elements_in_mid_gap": {"about": "The guest comes from its element at 0 K, and any atom that it replaces returns to its own, so no compound limits their chemical potentials. The Fermi level is in the middle of HSE06's gap, and each method has its own lowest charge there. The elements have r²SCAN's structures and magnetic orders in each method, but for weak moments and moves worth under 0.05 eV, and any change that r²SCAN found in a larger supercell is added in each. Unless it's noted otherwise, the r²SCAN and rev-vdW-DF2 values are VASP's, shifted by our DFT code's difference from it on single points in r²SCAN. The HSE06 value comes from the same code and supercells as its levels, with no dispersion forces. The rev-vdW-DF2 value comes from single points in VASP on r²SCAN's structures and spins, at each charge within 0.5 eV of the lowest in r²SCAN. HSE06's and rev-vdW-DF2's formation energies haven't been checked against measurements. HSE06's value rests on elemental Zr, and a hybrid is poorly suited to a metal with partly filled d bands.", "r²SCAN": {"program": "VASP, shifted towards our DFT code", "charge": 1, "energy_eV": 8.6}, "HSE06": {"program": "our DFT code", "charge": 1, "energy_eV": 8.6, "by_charge_with_fermi_level_at_valence_band_top_eV": {"+1": 5.71, "0": 10.39}}, "rev-vdW-DF2": {"program": "VASP, shifted towards our DFT code", "charge": 1, "energy_eV": 8.79}, "agreement": {"on_the_sign": "they agree", "spread_eV": 0.19, "spread_as_percent_of_the_mean_size": 2}}, "explaining_quantities": {"about": "These are for the first supercell, and the charges that came out stable, except those whose energy is only an estimate. Each functional relaxes from the last one's structure, and stops once it's predicted to gain under 8 meV more (16 in r²SCAN, after its first step), so distances may be a few hundredths of an Å off its own minimum, or still the last one's. One k-point can split bonds that should be equal, by as much as 6% for a soft centre in a narrow gap, and so a splitting of that size doesn't show a real distortion. A guest's move off its site may be false too. Orbitals are Kohn–Sham ones at the supercell's one k-point, which misses the band edges, and count from that functional's own valence-band top with no correction for the cell's charge, so they aren't transition levels. The nearest atoms needn't all be bonded.", "host_band_edges_on_r²SCAN's_structure_with_the_mean_potentials_aligned": {"r²SCAN": {"valence_band_top_eV": 0.0, "conduction_band_bottom_eV": 4.98}, "HSE06": {"valence_band_top_eV": -0.7, "conduction_band_bottom_eV": 5.09}}, "host_static_permittivity_in_r²SCAN_principal_values": [6.9, 6.9, 6.9], "r²SCAN": {"moments_and_shares": "within VASP's atomic spheres", "nearest_atoms_of_the_replaced_atom_Å": {"N": [1.56, 1.56, 1.56, 1.56]}, "by_charge": {"+1": {"nearest_atoms_Å": {"N": [1.89, 1.9, 1.91, 1.91]}, "guest_off_its_site_Å": 0.04, "largest_move_of_a_host_atom_Å": 0.36, "the_cell's_moment_μB": 0, "highest_filled_orbital": {"eV": -0.23, "percent_on_the_guest": 2}, "lowest_empty_orbital": {"eV": 4.45, "percent_on_the_guest": 81}}, "0": {"nearest_atoms_Å": {"N": [1.89, 1.9, 1.96, 1.98]}, "guest_off_its_site_Å": 0.17, "largest_move_of_a_host_atom_Å": 0.43, "the_cell's_moment_μB": 1, "moment_on_the_guest_μB": 0.61, "highest_filled_orbital": {"eV": 4.56, "percent_on_the_guest": 76}, "lowest_empty_orbital": {"eV": 5.33, "percent_on_the_guest": 80}}}}, "HSE06": {"moments_and_shares": "Hirshfeld's and Voronoi's, in our DFT code", "nearest_atoms_of_the_replaced_atom_Å": {"N": [1.56, 1.56, 1.56, 1.56]}, "by_charge": {"+1": {"nearest_atoms_Å": {"N": [1.89, 1.9, 1.91, 1.91]}, "guest_off_its_site_Å": 0.04, "largest_move_of_a_host_atom_Å": 0.35, "the_cell's_moment_μB": 0, "highest_filled_orbital": {"eV": -0.26, "percent_on_the_guest": 1}, "lowest_empty_orbital": {"eV": 5.46, "percent_on_the_guest": 56}}, "0": {"nearest_atoms_Å": {"N": [1.89, 1.9, 1.97, 1.98]}, "guest_off_its_site_Å": 0.17, "largest_move_of_a_host_atom_Å": 0.43, "the_cell's_moment_μB": 1, "moment_on_the_guest_μB": 0.57, "highest_filled_orbital": {"eV": 4.65, "percent_on_the_guest": 53}, "lowest_empty_orbital": {"eV": 6.36, "percent_on_the_guest": 9}}}}, "DD-RSH-CAM": {"moments_and_shares": "Hirshfeld's and Voronoi's, in our DFT code", "nearest_atoms_of_the_replaced_atom_Å": {"N": [1.56, 1.56, 1.56, 1.56]}, "by_charge": {"+1": {"nearest_atoms_Å": {"N": [1.89, 1.89, 1.9, 1.9]}, "guest_off_its_site_Å": 0.04, "largest_move_of_a_host_atom_Å": 0.35, "the_cell's_moment_μB": 0, "highest_filled_orbital": {"eV": -0.28, "percent_on_the_guest": 1}, "lowest_empty_orbital": {"eV": 6.35, "percent_on_the_guest": 55}}, "0": {"nearest_atoms_Å": {"N": [1.88, 1.9, 1.96, 1.98]}, "guest_off_its_site_Å": 0.17, "largest_move_of_a_host_atom_Å": 0.43, "the_cell's_moment_μB": 1, "moment_on_the_guest_μB": 0.58, "highest_filled_orbital": {"eV": 4.72, "percent_on_the_guest": 54}, "lowest_empty_orbital": {"eV": 7.16, "percent_on_the_guest": 8}}}}}, "structure": {"host": {"relaxed_in": "r²SCAN", "relaxed_by": "our DFT code", "cell": {"a": 3.61}, "sites": [["B", "4a", 0, 0, 0], ["N", "4c", 0.25, 0.25, 0.25]], "starting_structure": "a measured one from the Crystallography Open Database"}, "defect_in_r²SCAN": {"supercell_vectors_Å": [[-7.219, 0.0, 7.219], [0.0, 7.219, 7.219], [-7.219, 7.219, 0.0]], "the_16_nearest_atoms_from_the_guest_by_charge_Å": {"+1": [["N", 1.11, 1.11, 1.06], ["N", -1.11, -1.12, 1.07], ["N", 1.08, -1.09, -1.13], ["N", -1.09, 1.08, -1.13], ["B", 0.02, 1.87, 1.84], ["B", 1.87, 0.02, 1.83], ["B", -1.88, -0.03, 1.84], ["B", -0.03, -1.88, 1.84], ["B", -1.87, 1.86, -0.06], ["B", 1.86, -1.87, -0.06], ["B", 1.87, 1.87, -0.01], ["B", -1.87, -1.87, -0.01], ["B", -0.02, 1.86, -1.9], ["B", 1.86, -0.02, -1.9], ["B", -1.87, 0.02, -1.9], ["B", 0.02, -1.87, -1.9]], "0": [["N", 1.17, 0.96, 1.13], ["N", -1.14, 0.95, -1.18], ["N", -1.07, -1.27, 1.04], ["N", 1.07, -1.26, -1.1], ["B", 0.05, 1.7, 1.86], ["B", -1.88, 1.69, -0.07], ["B", 1.89, 1.69, 0.01], ["B", -0.04, 1.69, -1.91], ["B", -1.84, -0.21, 1.81], ["B", 1.84, -0.21, -1.87], ["B", 1.89, -0.14, 1.85], ["B", -1.87, -0.14, -1.9], ["B", -0.02, -2.02, 1.81], ["B", -1.83, -2.02, 0.0], ["B", 1.84, -2.02, -0.06], ["B", 0.03, -2.02, -1.86]]}}}, "notes": {"on all the methods": ["Charges from +1 to −3 were calculated, in a supercell of 128 atoms whose images lie 10.2 Å apart. There, at one mean-value k-point, away from Γ, VASP relaxed 46 defect structures with PBEsol, and then, with r²SCAN, the best at each charge that the defect held. A relaxation stops, often at its first step in the second functional, once it is predicted to gain under 4 meV more in the first or 8 meV in the second (16 after its first step), and that gain is counted. One that runs out of steps may have up to 50 meV left. The size correction (after Kumagai and Oba) uses a static permittivity of 6.9. Of the structures in PBEsol, 28 began from random distortions, at charges of +1, 0 and −1. Where PBEsol left other forms near the best there, the lowest few were relaxed in r²SCAN too. That stage found no clearly lower state that is counted.", "At a charge of 0 the larger supercell changed the energy by far more than is usual, so the two cells may have relaxed to different structures, and the energies and levels there are less sure.", "Only the nearest neighbours are listed, so longer bonds may be left out.", "Every value leaves out spin–orbit coupling, which in r²SCAN hardly changes the host's gap.", "The host was relaxed with its symmetry kept. On a coarser k-mesh that both codes took, VASP's gap with the supercell's PAW files differs from our DFT code's in HSE06 by −0.008 eV (−0.1%), and in DD-RSH-CAM by −0.005 eV (−0.1%).", "DD-RSH-CAM's share of exact exchange comes from the electronic permittivity in r²SCAN, and wasn't made self-consistent. Fitted to the screening in the random-phase approximation on r²SCAN's bands, its inverse range is 1.65 Å⁻¹.", "The search can still miss a lower structure. In 91 settled defects of a random sample, twelve further random starting structures at each charge that they held lowered the least energy at some Fermi level by over 0.1 eV in 11, in r²SCAN's first supercell. The median of those falls was 0.4 eV (17% of the gap), and the largest 1.9 eV. Counting unstable charges too, 27 of 424 states fell by over 0.1 eV. This record's values include no such further random structures.", "To scale any error here, 0.1 eV is 1.7% of this crystal's gap in HSE06. The tests and other runs of ours that the methods' notes cite mostly used earlier builds of the programs."], "on r²SCAN": ["Aligned by the mean electrostatic potential, HSE06's valence-band top lies 0.70 eV below r²SCAN's, and its conduction-band bottom 0.11 eV above r²SCAN's, whose gap is 4.98 eV with the supercell's settings. Unless it is said below, a deep level stays put while those edges move, so its depth changes by that edge's shift.", "With r²SCAN, VASP also relaxed the states that are stable or nearly so in a larger supercell, of 280 atoms whose images lie 13.0 Å apart, and corrected them likewise. That changed their energies by −0.34 eV at +1 and −0.46 eV at 0. The results include those changes, while the structures and the relaxation that follows a capture are the first cell's. Any other charge takes the change of the nearest one that was repeated. Counting from the valence-band top, the first cell alone gave (+1/0) at 4.99 eV. A still larger cell might move (+1/0) and the formation energy by up to as much again, either way.", "No negative state was found to be stable in the gap (though the crossing (0/−1) lies only 0.42 eV inside the conduction band).", "At a charge of +1, it has 4 N at 1.90 Å, where B had 4 N at 1.56 Å. At a charge of 0, with one unpaired electron and 81% of the atoms' spin on one Zr, it has 4 N at 1.89 to 1.98 Å, where B had 4 N at 1.56 Å.", "At a charge of 0 the defect can capture a hole from the valence-band top, which frees 4.87 eV. The atoms then move, by 1.7 amu^½ Å in mass-weighted distance, and give 0.55 eV to phonons, so the emission peaks at 4.32 eV. Of that relaxation, 0.17 eV is the correction for the cell's size, mostly for the ions' polarisation beyond it. The motion and its forces are only those within the cell. By the forces that set off that motion, the phonons' mean energy is 108 meV, and so the Huang–Rhys factor is 5.1. That makes the band 0.57 eV wide at half its height in the cold, and 0.58 eV at 300 K. The two states' parabolas cross 8.5 eV up, which is the classical barrier to capture without light. Any error in HSE06's gap passes into these energies. Stiff modes rule the phonons' mean energy, so the Huang–Rhys factor is a lower bound. This isn't the light of a transition within Zr's own d or f shells, which wasn't calculated. In our tests of an earlier version of this method in GaN, emission peaks were 0.15 to 0.9 eV too low, or 4 to 26% of its gap.", "Where Zr has a partly filled d or f shell, its levels are less sure, since r²SCAN misplaces such a shell.", "With the Fermi level at the valence-band top, the formation energy is 25.15 eV at a charge of −2 and 32.61 eV at −3. By these runs those charges are never stable, and in a larger cell the defect may not keep them.", "N₂ is taken as no richer than at 1000 K and 1 bar, and all else is at 0 K.", "The supercell's shape and volume were held, and the strain around this Zr reaches its images, so the formation energies may be too high or too low.", "HSE06 often makes so wide a gap too narrow, by a few tenths of an eV or, in the widest, by over 2 eV, so levels may lie further from one edge or both than is given, and one just inside the true gap may be missed. The edges' error also passes into the formation energies of charged states, and of those with a shallow or localised carrier.", "The chemical potentials rest on energies at 0 K in r²SCAN, by our DFT code, of the elements, the host and any competing phases, each relaxed within its symmetry and searched for lower magnetic states in small cells. Those phases were picked from lists of known and predicted crystals by earlier calculations and learned potentials' estimates, so one may have been missed. Unmeasured cells that seem to be only the host with a little of the guest weren't counted.", "The formation energy depends only on the difference between the two chemical potentials, and other pairs may give the same."], "on HSE06": ["Our DFT code then relaxed the perfect cell and six of the defect's structures in HSE06, on the same lattice. The perfect cell's atoms hardly moved. The valence-band top is the perfect cell's highest level, moved by HSE06's step from its k-point to the true top, and the gap of 5.8 eV is HSE06's by our DFT code.", "At each structure's end our DFT code searched for a lower electronic state, with the net spin free. The atoms were held in that search, so it can miss a state that is lower only once they have moved. For the states that count it found none more than 0.03 eV lower.", "With r²SCAN, VASP also relaxed the states that are stable or nearly so in a larger supercell, of 280 atoms whose images lie 13.0 Å apart, and corrected them likewise. That changed their energies by −0.34 eV at +1 and −0.46 eV at 0. HSE06 wasn't run in that cell, and its energies at those charges are given the same changes. A still larger cell might move a level by up to as much again, either way. Any other charge takes the change of the nearest one that was repeated.", "As the Fermi level rises through the gap, the defect's charge goes from +1 to 0. (+1/0) lies 4.69 eV above the valence-band top and 1.10 eV below the conduction-band bottom. No negative state was found to be stable in the gap (though the crossing (0/−1) lies only 0.37 eV inside the conduction band).", "Counting from the valence-band top, the study from r²SCAN's energies, in the same gap, has (+1/0) at 4.87 eV.", "At a charge of +1, it has 4 N at 1.90 Å, where B had 4 N at 1.56 Å. At a charge of 0, with one unpaired electron and 58% of the atoms' spin on one Zr, it has 4 N at 1.89 to 1.98 Å, where B had 4 N at 1.56 Å.", "The defect's own relaxation in HSE06 gained 0.00 eV at +1, 0.00 eV at 0, 0.01 eV at −1, 0.01 eV at −2 and 0.02 eV at −3.", "At a charge of 0 the defect can capture a hole from the valence-band top, which frees 4.69 eV. The atoms then move, by 1.7 amu^½ Å in mass-weighted distance, and give 0.55 eV to phonons, so the emission peaks at 4.14 eV. Of that relaxation, 0.17 eV is the correction for the cell's size, mostly for the ions' polarisation beyond it. The motion and its forces are only those within the cell. By the forces that set off that motion, the phonons' mean energy is 111 meV, and so the Huang–Rhys factor is 5.0. That makes the band 0.58 eV wide at half its height in the cold, and 0.59 eV at 300 K. The two states' parabolas cross 7.8 eV up, which is the classical barrier to capture without light. Any error in HSE06's gap passes into these energies. Stiff modes rule the phonons' mean energy, so the Huang–Rhys factor is a lower bound. This isn't the light of a transition within Zr's own d or f shells, which wasn't calculated. This hybrid's light, as it's calculated here, wasn't checked against measurement.", "Where Zr has a partly filled d or f shell, its levels are less sure, since its starting structures and spins come from semilocal functionals, and a hybrid too can misplace such a shell.", "HSE06 often makes so wide a gap too narrow, by a few tenths of an eV or, in the widest, by over 2 eV, so levels may lie further from one edge or both than is given, and one just inside the true gap may be missed."], "on DD-RSH-CAM": ["Our DFT code then relaxed the perfect cell and six of the defect's structures in DD-RSH-CAM, on the same lattice. The perfect cell's atoms hardly moved. The valence-band top is the perfect cell's highest level, moved by DD-RSH-CAM's step from its k-point to the true top, and the gap of 6.5 eV is DD-RSH-CAM's by our DFT code. DD-RSH-CAM's share of exact exchange falls from 100% at short range to 22% at long range, which is the inverse of the crystal's electronic permittivity, and is half way between at 0.3 Å.", "At each structure's end our DFT code searched for a lower electronic state, with the net spin free. The atoms were held in that search, so it can miss a state that is lower only once they have moved. At a charge of −3 it found a state 0.03 eV lower, with a net moment of 0.0 μB, which isn't counted, since a carrier is in a band or a wide orbital there, which gains too much by exchange with itself in so small a cell.", "With r²SCAN, VASP also relaxed the states that are stable or nearly so in a larger supercell, of 280 atoms whose images lie 13.0 Å apart, and corrected them likewise. That changed their energies by −0.34 eV at +1 and −0.46 eV at 0. DD-RSH-CAM wasn't run in that cell, and its energies at those charges are given the same changes. A still larger cell might move a level by up to as much again, either way. Any other charge takes the change of the nearest one that was repeated.", "As the Fermi level rises through the gap, the defect's charge goes from +1 to 0. (+1/0) lies 5.16 eV above the valence-band top and 1.38 eV below the conduction-band bottom. No negative state was found to be stable in the gap (though the crossing (0/−1) lies only 0.13 eV inside the conduction band).", "Counting from the valence-band top, the study from r²SCAN's energies, in HSE06's gap of 5.8 eV, has (+1/0) at 4.87 eV. That puts (+1/0) 0.92 eV below HSE06's conduction-band bottom.", "At a charge of +1, it has 4 N at 1.90 Å, where B had 4 N at 1.56 Å. At a charge of 0, with one unpaired electron and 59% of the atoms' spin on one Zr, it has 4 N at 1.88 to 1.98 Å, where B had 4 N at 1.56 Å.", "The defect's own relaxation in DD-RSH-CAM gained 0.01 eV at +1, 0.01 eV at 0, 0.02 eV at −1, 0.01 eV at −2 and 0.02 eV at −3.", "At a charge of 0 the defect can capture a hole from the valence-band top, which frees 5.16 eV. The atoms then move, by 1.6 amu^½ Å in mass-weighted distance, and give 0.56 eV to phonons, so the emission peaks at 4.60 eV. Of that relaxation, 0.17 eV is the correction for the cell's size, mostly for the ions' polarisation beyond it. The motion and its forces are only those within the cell. By the forces that set off that motion, the phonons' mean energy is 112 meV, and so the Huang–Rhys factor is 5.0. That makes the band 0.59 eV wide at half its height in the cold, and 0.60 eV at 300 K. The two states' parabolas cross 9.5 eV up, which is the classical barrier to capture without light. Any error in DD-RSH-CAM's gap passes into these energies. Stiff modes rule the phonons' mean energy, so the Huang–Rhys factor is a lower bound. This isn't the light of a transition within Zr's own d or f shells, which wasn't calculated. This hybrid's light, as it's calculated here, wasn't checked against measurement.", "Where Zr has a partly filled d or f shell, its levels are less sure, since its starting structures and spins come from semilocal functionals, and a hybrid too can misplace such a shell."]}, "run_times": ["HSE06 single point, with a search for lower states, in our DFT code, 2 runs (128 atoms): 215 to 291 s each on 8 vCPUs (AMD EPYC, Intel Xeon).", "HSE06 relaxation, with a search for lower states, in our DFT code, 7 runs (128 atoms): 81 to 3,784 s each on 8 vCPUs (AMD EPYC, Intel Xeon).", "HSE06 band edges of the host in our DFT code (2 atoms): 5 s on 16 vCPUs (AMD EPYC).", "DD-RSH-CAM single point, with a search for lower states, in our DFT code, 2 runs (128 atoms): 271 to 391 s each on 8 vCPUs (AMD EPYC, Intel Xeon).", "DD-RSH-CAM relaxation, with a search for lower states, in our DFT code, 7 runs (128 atoms): 178 to 4,496 s each on 8 vCPUs (AMD EPYC, Intel Xeon).", "DD-RSH-CAM band edges of the host in our DFT code (2 atoms): 8 s on 16 vCPUs (AMD EPYC).", "HSE06 single point of a reference in our DFT code, 2 runs (2 to 12 atoms): 19 to 71 s each on 8 vCPUs (AMD EPYC, Intel Xeon).", "r²SCAN single point, with a search for lower states, in our DFT code, 3 runs (128 atoms): 38 to 137 s each on 8 vCPUs (AMD EPYC, Intel Xeon).", "r²SCAN single point of a reference in our DFT code, 2 runs (2 to 12 atoms): 3 to 12 s each on 8 vCPUs (AMD EPYC, Intel Xeon).", "G₀W₀ of the host in our DFT code (2 atoms): 7 s on 16 vCPUs (AMD EPYC).", "G₀W₀ of a doped supercell in our DFT code (128 atoms): 134 s on 16 vCPUs (Intel Xeon)."]}